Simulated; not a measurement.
{"formula": "LaYbSe3", "space_group": "Cmcm", "property": "surface energy and work function", "of": {"face": "(0 0 1)", "termination": "half a plane of LaSe, with Se at 1.87 Å beneath it as cut"}, "method": {"name": "r²SCAN+rVV10 on a slab", "program": "dft"}, "notes": ["The cut leaves half of one plane on each side, and a face that ends in a whole plane can have very different values.", "The cut breaks 15.0 La–Se (2.97 to 3.42 Å) and 3.8 Yb–Se (2.73 Å) bonds per nm², for the two new faces together.", "The slab is bare and stoichiometric. A learned potential (PET-OMat) chose its cut and starting positions, from which r²SCAN+rVV10 relaxed it.", "The values leave out spin–orbit coupling.", "The remaining notes are on the crystal's structure and ground state.", "r²SCAN binds trivalent Yb too weakly, by about 0.6 eV for each Yb atom beyond its usual error, and divalent YbCl₂ by 0.4, in our tests against measurement. It also puts Yb's filled 4f levels too high, which narrows the gap of a compound of divalent Yb or closes it.", "r²SCAN+rVV10 can give a metal moments that are too large, or that the real one lacks, and can choose the wrong order."], "caution": "Some of these results are doubtful; see the notes after them.", "values": {"surface_energy_J_per_m2": null, "work_function_eV": null}, "structure": {"cell": {"a": 4.095, "b": 13.018, "c": 10.036}, "sites": [["La", "4c", 0, 0.2524, 0.25], ["Yb", "4a", 0, 0, 0], ["Se", "4c", 0, 0.9178, 0.25], ["Se", "8f", 0, 0.3562, 0.5634]], "relaxed_in": "r²SCAN+rVV10", "starting_structure": "a measured one from the Crystallography Open Database", "slab": {"atoms": 40, "thickness_A": 20.1, "surface_cell": {"a": 6.82, "b": 8.19, "gamma": 72.5}}}, "ground_state": {"method": "r²SCAN+rVV10", "program": "dft", "energy_above_hull_meV_per_atom": 34, "magnetic_order": "antiferromagnetic"}, "notes_on_the_results": {"notes": ["More than 3.5 Å below the face, neighbouring atoms move 0.5 Å against each other as the slab relaxes, so it may no longer be a piece of this crystal. So its figures are unreliable, and none is given as a value.", "The remaining notes are on the crystal's structure and ground state.", "Learned potentials relaxed some other structures of this formula and put them higher, and DFT didn't calculate them, so one may still be lower.", "With an open 4f shell on Yb, the crystal may really have a gap: in our tests r²SCAN left none in NaYbS₂, to which HSE06 gave 2.2 eV.", "Spin–orbit coupling takes the ground state's density of states at the Fermi level from 0.30 to 0.41 per eV per atom."], "on_the_method": {"known_error": "None applies, since it gives no value."}}, "run_times": {"this_property": ["The learned potential PET-OMat, first guess at the structure, which DFT may not use (20 atoms): 9 s on 4 vCPUs (AMD EPYC).", "The learned potential PET-OMat, screening and relaxations of candidate slabs, 3 runs (at most 96 atoms): from 55 s (1 face) to 3.0 min (12 faces) on 16 vCPUs, summing to 5.2 min.", "r²SCAN+rVV10 relaxation in a fixed cell, 5 runs (spin-polarised, cell with vacuum): from 3.7 min (40 atoms, 30 k-points, 6 steps) to 20 min (40 atoms, 30 k-points, 19 steps) on 16 vCPUs (AMD EPYC), summing to 61 min.", "r²SCAN+rVV10 single point, 7 runs (spin-polarised): from 93 s (20 atoms, 392 k-points) to 6.6 min (40 atoms, 56 k-points, cell with vacuum) on 16 vCPUs (AMD EPYC), summing to 27 min.", "Together these used 25 vCPU-hours.", "These runs were for 4 cuts of its faces together."]}}